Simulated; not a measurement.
{"material": "amorphous SiO₂/largely crystalline HfO₂ with an oxide layer of 75% Ti and 25% Tc", "family": "dipole layers between amorphous silica and largely crystalline hafnia", "design": {"dopant": "Tc", "codopant": "Ti", "share": 75}, "added_cations_1e14_per_cm2": {"Tc": 1.81, "Ti": 5.44}, "method": "Learned potentials made this structure. NEP89 quenched the two films, and PET-MAD relaxed them, and then, with every mass set to 25 u, melted the middle of the stack at 5000 K, held it at 3200 K for 4.5 ps, cooled it to 1400 K in 9 ps and then to 100 K, and relaxed it. r²SCAN at 500 eV (PAW, Γ point, dipole correction) then relaxed it for up to 12 steps, towards 0.12 eV/Å. Atoms tagged 0 stayed where the potentials put them, and those tagged 2 moved as one body. The undoped stacks' and crystalline oxides' values were calculated beforehand in the DFT code, with the same PAW files. A threshold shift is the vacuum step of a blank, which is the same stack with a layer of HfO₂, less this stack's. In trials with Tc alone, no chain of bonds joined the silica to the hafnia in 8 of 11 cells. The shift of such a cell is that of two separate faces with the oxide between them, and not of a bonded gate stack.", "check_against_measurements": "This method missed its check: for six elements, differences between mean shifts were 0.32 V off, where 0.25 was allowed and predicting no change gives 0.44. That supports a large change's direction, and not its size. The other quantities are unchecked. No measured shift was compared for Tc. Measured with Ti alone, in other stacks: about +0.25 V for 1 nm of its oxide (Maeng et al., Applied Physics Letters 96, 082905, 2010).", "limits": "There is no silicon channel, gate metal or fixed charge, and the layer was put at the interface by hand. The potentials have no explicit long-range electrostatics. PET-MAD's energies favour large dipoles more than r²SCAN's do, so it probably exaggerates differences between layers. The slab's free faces can set its gap. The melt's height is fixed by an assumed volume for each oxide, which the added thickness mostly repeats.", "note": "This is one small glass. Its step scatters from glass to glass by 0.6 to 1.2 V, depending on the layer, so only the mean of many is a prediction. A state's shares are as the DFT code divides it among the atoms, and another division would give other shares.", "zero_of_the_shifts": "The blank only adds HfO₂ to HfO₂, which should shift nothing, yet its vacuum step lies 0.26 ± 0.05 V from that of the stack with no layer, for an unknown cause. So the zero of these shifts is unsure by about that much, and those from the blank were mostly more negative than the measured ones.", "threshold_shift_of_all_cells_V": {"mean": -0.349, "standard_error": 0.079, "cells": 114, "mean_from_the_stack_with_no_layer": -0.101}, "r2SCAN": {"vacuum_step_hafnia_less_silica_eV": -1.114, "slab_gap_eV": 0.579, "highest_filled_state_shares": {"Si": 0.0, "O": 0.96, "Hf": 0.04, "Ti": 0.0, "Tc": 0.0}, "lowest_empty_state_shares": {"Si": 0.01, "O": 0.45, "Hf": 0.02, "Ti": 0.02, "Tc": 0.5}, "threshold_shift_V": -0.291, "largest_force_left_eV_per_angstrom": 0.06, "dopants": {"Tc": {"effective_coordination_number": 4.67, "oxygen_bond_angstrom": 1.786, "share_of_its_oxygens_on_Si": 0.1, "share_of_its_oxygens_on_Hf": 0.6}, "Ti": {"effective_coordination_number": 4.14, "oxygen_bond_angstrom": 1.851, "share_of_its_oxygens_on_Si": 0.05, "share_of_its_oxygens_on_Hf": 0.77}}, "Si_O_Si_bridges": 46, "oxygens_on_one_Si": 4, "O_O_bonds": 0}, "structure_from_the_learned_potentials": {"cell_angstrom": [10.5, 10.5, 30.0], "elements": "Si O Si O O Si Si O Si O O O O Si O Si O O O O Si O Si O O Si Si Si O O O O Si O O Si O O O Si O O O Si O Si O O O O O O O Si Si O O O O O O O Si Si Si O Si O O Si O O O Hf O O O Hf Hf O Hf O O O O O O O O O O Hf O O O Hf O O O Hf O O O O O Hf O O O Hf O Hf O Hf Hf O Hf O O O O O Hf Hf O Hf Hf O O O Hf O Hf Hf O O Hf O O O Hf O Hf Hf Ti Ti O Tc O O Ti O O O Tc O O Ti O O O O O O O O O Ti O O Ti", "tags": "000011000110111111111010000111101010110101001101010011001110000000001100122111212212122122211111112122112221221221221211122211112212211221222111111111111111111111111111111", "positions_angstrom": [[4.75, 7.036, 8.761], [2.42, 5.132, 6.015], [0.911, 1.338, 6.28], [9.968, 1.146, 5.511], [8.13, 0.206, 11.979], [7.276, 5.6, 9.436], [4.015, 5.354, 6.392], [6.361, 6.863, 8.971], [9.177, 10.267, 5.944], [10.283, 8.066, 10.008], [5.494, 0.685, 11.959], [8.077, 5.046, 8.113], [1.979, 3.5, 12.998], [4.139, 0.641, 11.068], [6.307, 4.576, 10.274], [0.305, 8.168, 11.569], [2.674, 4.262, 10.528], [10.111, 6.897, 12.239], [4.504, 0.808, 9.494], [2.159, 8.835, 9.384], [1.529, 4.746, 9.522], [4.184, 5.686, 8.001], [3.002, 8.404, 10.696], [8.884, 2.545, 8.225], [4.571, 6.675, 5.604], [6.017, 2.934, 6.367], [1.333, 4.062, 6.608], [6.951, 1.152, 11.462], [1.895, 7.809, 11.721], [6.708, 4.872, 13.009], [3.124, 8.464, 15.012], [9.097, 10.41, 7.584], [8.092, 4.707, 13.851], [2.568, 8.235, 5.623], [3.041, 1.748, 11.421], [8.727, 3.839, 7.252], [10.492, 9.642, 12.115], [7.044, 1.129, 9.835], [7.56, 3.459, 6.163], [9.633, 5.576, 11.403], [10.188, 4.301, 6.615], [7.096, 2.683, 11.91], [1.618, 2.688, 5.774], [0.97, 7.788, 8.976], [1.581, 6.298, 9.059], [9.699, 0.49, 11.611], [4.386, 8.223, 7.7], [10.162, 1.786, 12.387], [6.209, 0.022, 7.619], [9.843, 0.704, 10.004], [0.701, 8.116, 7.441], [10.209, 9.089, 5.423], [0.129, 4.734, 10.404], [3.037, 3.334, 11.81], [6.171, 10.5, 5.989], [0.667, 1.459, 7.879], [8.376, 6.05, 10.516], [4.587, 3.705, 12.127], [4.129, 7.34, 10.225], [5.818, 1.536, 5.528], [7.659, 10.104, 5.413], [1.819, 3.884, 8.13], [4.148, 8.184, 6.078], [5.887, 1.155, 8.729], [1.2, 8.951, 6.137], [4.926, 4.071, 5.975], [9.696, 1.158, 8.469], [5.078, 9.391, 5.488], [9.242, 4.69, 12.685], [6.133, 3.986, 11.79], [1.77, 10.483, 6.149], [5.759, 2.565, 7.938], [3.749, 1.604, 19.915], [4.278, 2.558, 24.162], [0.277, 9.561, 22.574], [4.363, 4.626, 20.149], [1.526, 0.783, 14.182], [0.575, 2.512, 13.999], [6.944, 7.808, 23.059], [0.042, 9.566, 15.901], [4.28, 6.056, 24.161], [3.134, 0.808, 24.584], [5.744, 0.584, 15.668], [5.577, 7.806, 24.532], [0.746, 0.67, 18.635], [0.28, 6.06, 22.574], [5.528, 9.56, 22.576], [6.25, 2.369, 18.773], [0.325, 4.308, 24.529], [8.054, 2.558, 22.771], [8.056, 6.058, 22.769], [2.56, 3.943, 16.872], [2.698, 9.588, 19.404], [3.394, 5.351, 15.577], [1.125, 3.482, 15.712], [6.223, 5.902, 19.836], [0.518, 6.095, 18.998], [1.546, 0.763, 21.022], [8.384, 4.308, 24.582], [2.702, 5.876, 19.963], [5.525, 2.559, 22.575], [3.136, 7.809, 24.583], [9.582, 3.755, 20.282], [1.436, 7.705, 20.881], [0.274, 2.557, 22.571], [9.529, 2.557, 24.158], [3.133, 4.308, 24.587], [0.067, 8.804, 18.456], [5.575, 4.307, 24.531], [9.532, 9.557, 24.162], [4.286, 7.226, 20.011], [9.529, 6.057, 24.159], [0.328, 0.809, 24.531], [9.751, 0.068, 17.451], [1.693, 4.308, 23.058], [2.806, 9.559, 22.772], [0.68, 2.436, 20.283], [5.528, 6.057, 22.574], [9.731, 1.544, 15.871], [8.773, 1.956, 18.028], [1.534, 4.426, 20.909], [8.386, 0.81, 24.586], [4.28, 9.558, 24.16], [6.943, 0.808, 23.06], [8.295, 6.102, 19.776], [0.628, 9.55, 20.357], [9.941, 5.676, 20.598], [8.946, 8.986, 20.372], [2.803, 2.559, 22.773], [2.807, 6.057, 22.772], [5.157, 2.728, 20.525], [5.576, 0.81, 24.533], [1.692, 0.807, 23.057], [2.762, 0.999, 18.332], [2.818, 5.678, 17.994], [8.055, 9.558, 22.778], [1.694, 7.808, 23.058], [6.864, 4.111, 20.808], [8.386, 7.805, 24.585], [0.327, 7.809, 24.53], [6.942, 4.308, 23.058], [5.879, 9.821, 20.022], [4.689, 9.404, 16.048], [8.055, 2.374, 19.976], [1.668, 9.821, 15.173], [10.406, 7.197, 17.613], [2.668, 0.006, 16.493], [8.708, 2.986, 16.451], [8.732, 7.254, 17.051], [6.317, 5.531, 17.834], [5.567, 1.633, 17.129], [6.559, 7.825, 18.505], [3.914, 2.418, 17.025], [9.567, 1.168, 20.409], [7.322, 8.945, 19.639], [3.596, 9.682, 11.421], [8.807, 3.363, 14.556], [7.079, 6.616, 16.552], [9.32, 4.394, 17.097], [1.794, 2.92, 18.54], [6.97, 2.931, 16.384], [4.774, 0.002, 17.898], [6.82, 7.657, 20.945], [3.94, 8.076, 17.481], [7.96, 9.973, 18.216], [6.031, 7.954, 15.839], [7.79, 5.689, 15.093], [4.282, 8.839, 19.139], [1.143, 6.971, 16.297], [6.778, 1.284, 20.992], [2.946, 6.875, 16.296]]}, "structure_after_r2SCAN": {"cell_angstrom": [10.5, 10.5, 30.0], "elements": "Si O Si O O Si Si O Si O O O O Si O Si O O O O Si O Si O O Si Si Si O O O O Si O O Si O O O Si O O O Si O Si O O O O O O O Si Si O O O O O O O Si Si Si O Si O O Si O O O Hf O O O Hf Hf O Hf O O O O O O O O O O Hf O O O Hf O O O Hf O O O O O Hf O O O Hf O Hf O Hf Hf O Hf O O O O O Hf Hf O Hf Hf O O O Hf O Hf Hf O O Hf O O O Hf O Hf Hf Ti Ti O Tc O O Ti O O O Tc O O Ti O O O O O O O O O Ti O O Ti", "tags": "000011000110111111111010000111101010110101001101010011001110000000001100122111212212122122211111112122112221221221221211122211112212211221222111111111111111111111111111111", "positions_angstrom": [[4.75, 7.036, 8.761], [2.42, 5.132, 6.015], [0.911, 1.338, 6.28], [9.968, 1.146, 5.511], [8.184, 0.257, 12.002], [7.308, 5.628, 9.437], [4.015, 5.354, 6.392], [6.361, 6.863, 8.971], [9.177, 10.267, 5.944], [10.294, 8.039, 10.022], [5.532, 0.691, 11.942], [8.077, 5.046, 8.113], [2.091, 3.552, 12.989], [4.165, 0.648, 11.068], [6.383, 4.628, 10.347], [0.323, 8.141, 11.58], [2.736, 4.302, 10.507], [10.154, 6.856, 12.25], [4.513, 0.789, 9.492], [2.146, 8.85, 9.399], [1.576, 4.76, 9.503], [4.184, 5.686, 8.001], [3.007, 8.421, 10.699], [8.884, 2.545, 8.225], [4.571, 6.675, 5.604], [6.017, 2.934, 6.367], [1.333, 4.062, 6.608], [6.991, 1.161, 11.446], [1.915, 7.806, 11.729], [6.789, 4.792, 13.142], [3.588, 8.466, 14.996], [9.097, 10.41, 7.584], [8.259, 4.685, 13.836], [2.568, 8.235, 5.623], [3.11, 1.797, 11.413], [8.727, 3.839, 7.252], [10.49, 9.608, 12.11], [7.056, 1.13, 9.825], [7.56, 3.459, 6.163], [9.678, 5.574, 11.352], [10.188, 4.301, 6.615], [7.151, 2.684, 11.903], [1.618, 2.688, 5.774], [0.97, 7.788, 8.976], [1.615, 6.313, 9.048], [9.758, 0.493, 11.631], [4.386, 8.223, 7.7], [10.342, 1.703, 12.472], [6.209, 0.022, 7.619], [9.864, 0.745, 10.023], [0.701, 8.116, 7.441], [10.209, 9.089, 5.423], [0.173, 4.73, 10.368], [3.126, 3.383, 11.781], [6.171, 10.5, 5.989], [0.667, 1.459, 7.879], [8.438, 6.104, 10.476], [4.661, 3.752, 12.138], [4.134, 7.36, 10.223], [5.818, 1.536, 5.528], [7.659, 10.104, 5.413], [1.819, 3.884, 8.13], [4.148, 8.184, 6.078], [5.887, 1.155, 8.729], [1.2, 8.951, 6.137], [4.926, 4.071, 5.975], [9.696, 1.158, 8.469], [5.078, 9.391, 5.488], [9.27, 4.628, 12.576], [6.216, 4.003, 11.844], [1.77, 10.483, 6.149], [5.759, 2.565, 7.938], [4.21, 1.611, 19.878], [4.674, 2.612, 24.151], [0.674, 9.615, 22.563], [4.792, 4.648, 20.126], [1.951, 0.727, 14.116], [0.885, 2.384, 14.024], [7.34, 7.862, 23.048], [0.51, 9.548, 15.905], [4.677, 6.11, 24.15], [3.531, 0.862, 24.573], [6.194, 0.617, 15.693], [5.973, 7.86, 24.521], [1.148, 0.712, 18.552], [0.676, 6.114, 22.563], [5.924, 9.614, 22.564], [6.699, 2.38, 18.759], [0.721, 4.362, 24.518], [8.45, 2.612, 22.76], [8.452, 6.112, 22.758], [2.95, 3.93, 16.845], [3.09, 9.595, 19.369], [3.781, 5.32, 15.549], [1.506, 3.363, 15.729], [6.669, 5.953, 19.837], [0.945, 6.131, 18.938], [1.97, 0.818, 20.979], [8.78, 4.362, 24.571], [3.167, 5.879, 19.926], [5.922, 2.613, 22.564], [3.532, 7.863, 24.572], [10.012, 3.829, 20.23], [1.784, 7.744, 20.869], [0.671, 2.611, 22.56], [9.926, 2.611, 24.147], [3.53, 4.362, 24.576], [0.434, 8.842, 18.476], [5.972, 4.361, 24.52], [9.929, 9.611, 24.151], [4.701, 7.264, 19.989], [9.925, 6.111, 24.148], [0.724, 0.863, 24.52], [10.178, 0.076, 17.399], [2.089, 4.362, 23.047], [3.202, 9.613, 22.761], [1.108, 2.515, 20.29], [5.925, 6.111, 22.563], [10.041, 1.505, 15.778], [9.204, 1.991, 17.974], [1.947, 4.484, 20.898], [8.783, 0.864, 24.575], [4.676, 9.612, 24.15], [7.339, 0.862, 23.049], [8.736, 6.16, 19.772], [1.038, 9.596, 20.356], [10.399, 5.752, 20.573], [9.32, 9.106, 20.398], [3.2, 2.613, 22.762], [3.203, 6.111, 22.761], [5.581, 2.751, 20.521], [5.972, 0.864, 24.522], [2.089, 0.861, 23.046], [3.162, 1.01, 18.332], [3.262, 5.678, 17.966], [8.451, 9.612, 22.767], [2.091, 7.862, 23.046], [7.283, 4.154, 20.786], [8.782, 7.859, 24.574], [0.723, 7.863, 24.519], [7.338, 4.362, 23.046], [6.291, 9.87, 20.001], [5.127, 9.415, 16.035], [8.486, 2.44, 19.975], [2.129, 9.793, 15.159], [10.835, 7.249, 17.592], [3.117, 0.029, 16.461], [9.055, 2.979, 16.406], [9.156, 7.256, 17.019], [6.726, 5.555, 17.84], [5.949, 1.622, 17.166], [6.97, 7.86, 18.49], [4.311, 2.428, 17.014], [9.993, 1.239, 20.363], [7.741, 8.991, 19.617], [3.593, 9.702, 11.434], [9.054, 3.354, 14.539], [7.489, 6.636, 16.56], [9.633, 4.431, 17.002], [2.234, 2.962, 18.563], [7.334, 3.031, 16.469], [5.179, 0.015, 17.895], [7.237, 7.706, 20.922], [4.367, 8.093, 17.464], [8.369, 9.985, 18.175], [6.477, 7.99, 15.849], [8.114, 5.714, 15.057], [4.701, 8.879, 19.121], [1.59, 7.0, 16.291], [7.21, 1.351, 20.98], [3.386, 6.859, 16.278]]}, "run_times": ["melt and quench of 2 cells with the learned potential PET-MAD, 64 runs (171 atoms): 2,274 to 5,690 s each on 4 vCPUs (AMD EPYC, Intel Xeon).", "r²SCAN relaxation, 128 runs (171 atoms): 137 to 883 s each on 16 vCPUs (AMD EPYC, Intel Xeon).", "HSE06 single point, 3 runs (171 atoms): 1,009 to 1,162 s each on 16 vCPUs (AMD EPYC)."]}